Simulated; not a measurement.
{"material": "amorphous Zn₄₀Sn₃₃Ga₂₇ oxide", "family": "amorphous oxide semiconductors", "design": {"base": "Sn", "second": "Ga", "second_percent": 27, "third": "Zn", "third_percent": 40, "fourth": null, "fourth_percent": 0}, "nominal_atomic_percent": {"Ga": 10.95, "O": 59.43, "Sn": 13.39, "Zn": 16.23}, "method": "One cell of this glass, which learned potentials quenched from the melt and DFT then relaxed. One cell's values scatter about the glass's. Springs kept the hot anions from pairing. So fast a quench leaves more disorder than a real glass has, and the composition may really crystallise or unmix. VASP then calculated the cells in r²SCAN+rVV10 at one k-point, without spin. A cell counts as relaxed if no force is over 0.15 eV/Å. A learned potential proposes how the ions follow a strain or a field, and directions in which it slides are pinned. That can leave one cell's modulus a fifth too high. The moduli are Voigt's averages, an upper bound. Neighbours are counted within 1.32 times the cation's usual distance to its three nearest anions, and their means are over the cations. The mean bond length averages each kind of bond's median. The formation energy is from the elements' crystals and molecules, whose runs had their own cutoff and k-meshes, with no correction. The electrons' responses are plain r²SCAN's. ε∞ is from our DFT code, by perturbation theory on a 3×3×3 mesh, with the cells as VASP had relaxed them. The ions' part of κ is VASP's, with Born charges from a finite field at one k-point. The spectrum is VASP's, of independent electrons on a 3×3×3 mesh, with the empty bands raised by HSE06's shift. Tauc's line is fitted where α is 30,000 to 200,000 per cm, and no gap is given where it ends well below the cells' lowest transitions. The index is at 633 nm, from our DFT code's ε∞, with that spectrum's dispersion.", "check_against_measurements": {"summary": "Against measurements on dense films and bulk glasses of oxides and oxynitrides, this method's mean error, and its root-mean-square error in a change, were: density 1% low and 5% (45 cases); Young's modulus 18% low and 21% (29 cases); index 1% high and 3% (34 cases); dielectric constant κ 3% low and 37% (76 cases); Tauc gap 13% low and 23% (31 cases, and 1 with no value). Over amorphous materials of all sorts, they were 1% high and 2% for 50 bond lengths, and 1% high and 13% for 53 coordination numbers. No formation energy or thermal conductivity was compared. Those cases had ε∞ from VASP's finite field at one k-point, so the index and κ with our DFT code's ε∞ haven't been compared with measurements.", "properties": {"density": {"bar": "met", "least_change_taken_as_resolved": "12%"}, "Young's modulus": {"bar": "missed, with an error in a change of 21% (23% among films), against a bar of 11% and 64% for predicting no change", "least_change_taken_as_resolved": "26%"}, "refractive index": {"bar": "missed, with an error in a change of 4.1% among films, against a bar of 3.5% and 19% for predicting no change", "least_change_taken_as_resolved": "7%"}, "dielectric constant κ": {"bar": "missed, with an error in a change of 37% (45% among films), against a bar of 15% and 90% for predicting no change", "least_change_taken_as_resolved": "57%"}, "mean bond length": {"bar": "missed, with an error in a change of 2.7% among films, against a bar of 2% and 22% for predicting no change", "least_change_taken_as_resolved": "4%"}, "mean coordination number": {"bar": "missed, with an error in a change of 13% (15% among films), against a bar of 10% and 69% for predicting no change", "least_change_taken_as_resolved": "17%"}}}, "atoms_in_the_cell": {"Ga": 10, "O": 59, "Sn": 14, "Zn": 16}, "density_g_per_cm3": 5.851, "youngs_modulus_gpa": 114.738, "mean_coordination": 5.025, "mean_bond_length_angstrom": 2.011, "formation_energy_ev_per_atom": -1.738, "static_dielectric_constant": 12.458, "refractive_index": 2.051, "bulk_modulus_gpa": 108.589, "shear_modulus_gpa": 43.333, "electronic_dielectric_constant": 4.01, "hse06_gap_between_levels_at_gamma_ev": 2.412, "failures": [], "structure_from_the_learned_potential": {"cubic_cell_side_angstrom": 10.742, "positions_angstrom": {"Ga": [[7.542, 7.692, 7.738], [2.046, 5.242, 1.038], [1.017, 7.608, 4.019], [3.435, 0.2, 1.706], [6.591, 5.037, 8.161], [6.067, 9.833, 2.681], [9.794, 7.122, 1.294], [9.672, 4.81, 7.916], [9.687, 10.033, 7.076], [1.002, 10.477, 4.984]], "O": [[8.128, 6.313, 4.422], [4.779, 8.234, 3.143], [1.64, 0.901, 1.633], [4.101, 1.053, 0.23], [1.559, 1.492, 4.479], [1.906, 3.411, 7.39], [4.58, 2.48, 4.075], [9.179, 1.006, 7.805], [6.888, 5.43, 10.141], [9.598, 3.501, 9.396], [9.924, 8.922, 8.607], [7.213, 2.82, 0.238], [1.714, 0.972, 9.026], [6.223, 1.119, 9.063], [5.018, 3.801, 1.447], [3.989, 1.198, 6.872], [9.867, 10.119, 5.071], [0.111, 8.572, 0.432], [7.258, 8.756, 9.258], [2.832, 9.998, 5.686], [7.136, 0.629, 2.756], [4.452, 0.001, 3.194], [3.157, 6.2, 7.541], [2.344, 3.564, 2.085], [4.72, 7.177, 10.35], [8.302, 8.158, 0.91], [1.346, 3.884, 10.468], [0.389, 5.613, 1.692], [8.272, 5.923, 7.636], [10.082, 2.609, 1.477], [8.7, 0.635, 10.727], [10.083, 3.452, 6.696], [7.6, 3.304, 2.906], [5.342, 5.192, 4.144], [2.528, 7.093, 4.954], [2.121, 6.373, 10.2], [5.172, 4.371, 6.993], [7.418, 3.34, 7.948], [3.273, 6.051, 2.124], [0.526, 5.853, 8.028], [2.838, 4.437, 4.906], [9.896, 6.299, 10.217], [3.747, 3.511, 9.413], [10.628, 3.693, 4.002], [0.743, 0.103, 6.847], [5.189, 7.411, 5.558], [5.72, 9.269, 0.894], [4.318, 9.613, 8.481], [6.212, 6.489, 1.832], [10.704, 7.508, 5.566], [8.209, 8.825, 6.494], [2.873, 9.28, 1.018], [8.712, 5.237, 1.598], [1.9, 8.481, 8.177], [5.946, 6.806, 7.989], [10.157, 7.668, 3.046], [7.242, 8.761, 3.719], [7.067, 1.465, 5.717], [1.439, 9.364, 3.511]], "Sn": [[9.001, 8.263, 4.68], [6.812, 4.612, 1.294], [0.542, 7.614, 9.421], [2.243, 4.845, 8.8], [4.055, 7.747, 1.354], [2.635, 10.428, 7.748], [0.894, 2.41, 2.82], [10.137, 4.426, 0.333], [4.164, 5.684, 5.843], [8.247, 1.739, 1.635], [3.948, 4.117, 3.169], [6.283, 6.961, 3.863], [8.081, 1.954, 9.241], [6.71, 7.446, 10.685]], "Zn": [[3.904, 2.984, 7.471], [2.41, 2.073, 10.39], [8.936, 9.471, 10.254], [3.79, 8.638, 4.784], [8.493, 2.458, 6.358], [1.091, 3.73, 5.58], [0.444, 1.908, 7.81], [5.318, 10.342, 9.971], [5.913, 1.121, 7.149], [3.616, 1.023, 4.853], [4.231, 7.67, 8.497], [1.025, 9.684, 1.635], [5.131, 2.63, 10.537], [6.425, 2.091, 4.041], [9.063, 4.763, 3.577], [1.506, 7.204, 6.71]]}}, "structure_relaxed_by_dft": {"cubic_cell_side_angstrom": 10.727, "positions_angstrom": {"Ga": [[7.525, 7.697, 7.723], [2.046, 5.234, 1.037], [1.032, 7.581, 3.999], [3.432, 0.194, 1.719], [6.575, 5.03, 8.152], [6.064, 9.808, 2.679], [9.772, 7.106, 1.29], [9.655, 4.803, 7.907], [9.667, 10.028, 7.062], [1.012, 10.463, 4.977]], "O": [[8.131, 6.303, 4.415], [4.776, 8.206, 3.141], [1.632, 0.895, 1.634], [4.105, 1.058, 0.249], [1.567, 1.492, 4.473], [1.903, 3.411, 7.383], [4.561, 2.469, 4.025], [9.152, 1.005, 7.797], [6.887, 5.416, 10.123], [9.588, 3.484, 9.382], [9.886, 8.883, 8.58], [7.21, 2.817, 0.242], [1.715, 0.976, 9.028], [6.207, 1.129, 9.057], [5.004, 3.82, 1.436], [3.981, 1.189, 6.864], [9.86, 10.104, 5.041], [0.109, 8.558, 0.42], [7.222, 8.776, 9.242], [2.818, 9.971, 5.697], [7.135, 0.616, 2.752], [4.447, 10.707, 3.224], [3.156, 6.191, 7.536], [2.345, 3.554, 2.073], [4.709, 7.145, 10.34], [8.282, 8.148, 0.899], [1.339, 3.88, 10.449], [0.387, 5.61, 1.7], [8.258, 5.927, 7.616], [10.071, 2.605, 1.476], [8.695, 0.635, 10.717], [10.063, 3.448, 6.675], [7.592, 3.297, 2.905], [5.345, 5.183, 4.14], [2.55, 7.078, 4.944], [2.122, 6.379, 10.194], [5.171, 4.364, 6.972], [7.413, 3.336, 7.936], [3.259, 6.047, 2.148], [0.53, 5.845, 8.02], [2.84, 4.43, 4.901], [9.876, 6.278, 10.194], [3.749, 3.523, 9.397], [10.629, 3.702, 3.99], [0.73, 0.115, 6.846], [5.21, 7.412, 5.561], [5.705, 9.253, 0.89], [4.306, 9.608, 8.48], [6.214, 6.484, 1.828], [10.695, 7.48, 5.551], [8.186, 8.829, 6.468], [2.865, 9.26, 1.022], [8.703, 5.228, 1.599], [1.89, 8.473, 8.17], [5.924, 6.805, 7.997], [10.145, 7.681, 3.031], [7.247, 8.746, 3.714], [7.049, 1.453, 5.695], [1.466, 9.341, 3.503]], "Sn": [[8.997, 8.248, 4.67], [6.805, 4.609, 1.29], [0.53, 7.598, 9.401], [2.247, 4.842, 8.792], [4.046, 7.728, 1.354], [2.622, 10.419, 7.748], [0.897, 2.409, 2.817], [10.124, 4.416, 0.334], [4.164, 5.689, 5.835], [8.239, 1.735, 1.638], [3.94, 4.127, 3.163], [6.284, 6.948, 3.859], [8.068, 1.952, 9.237], [6.696, 7.436, 10.656]], "Zn": [[3.901, 2.979, 7.449], [2.402, 2.068, 10.407], [8.917, 9.466, 10.237], [3.8, 8.644, 4.775], [8.464, 2.46, 6.348], [1.087, 3.736, 5.577], [0.436, 1.92, 7.81], [5.324, 10.329, 9.959], [5.907, 1.088, 7.138], [3.616, 1.026, 4.857], [4.205, 7.666, 8.493], [1.015, 9.661, 1.635], [5.127, 2.632, 10.51], [6.403, 2.08, 4.024], [9.054, 4.75, 3.586], [1.513, 7.191, 6.694]]}}, "run_times": ["r²SCAN response to a field in our DFT code, 4 runs (96 to 101 atoms): 25 to 30 s each on one H100."]}